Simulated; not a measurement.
{"material": "amorphous B₄₃N₂₉C₂₈ at 3.231 g/cm³", "nominal_atomic_percent": {"B": 43.0, "C": 28.0, "N": 29.0}, "how_its_cells_were_made": "Learned potentials (NEPs) cooled 6 melts of about 100 atoms (starting temperature 4800 to 5900 K) at 12 to 51 K/ps, at the stated density. Of several coolings of each, the amorphous one of lowest energy was annealed by the learned potential PET-MAD. The amorphous ones were 5 from NEP89. VASP, in r²SCAN+rVV10 without spin, then relaxed each glass's atoms at 0 K. Springs hindered gas molecules from forming while it was hot. The density is an input. So fast a quench leaves far more dangling bonds than a real film has, and the composition may really crystallise or unmix.", "remarks": ["Some of these results are doubtful; see the notes after them."], "cell": "Number 5 of 5. One cell's values scatter about the glass's.", "atoms_in_the_cell": {"B": 43, "C": 28, "N": 29}, "structure": {"method": "A learned potential's quench, last relaxed in r²SCAN+rVV10 by our DFT code.", "cubic_cell_side_angstrom": 8.529, "positions_angstrom": {"B": [[3.81, 1.99, 6.9], [2.0, 2.05, 6.42], [4.06, 2.25, 4.22], [1.47, 1.38, 4.33], [2.76, 4.46, 6.89], [7.83, 4.36, 6.21], [4.44, 7.61, 7.38], [0.09, 6.09, 0.59], [0.81, 4.84, 8.02], [8.0, 8.47, 2.45], [7.26, 8.14, 0.99], [0.29, 3.79, 1.5], [5.9, 3.03, 7.4], [6.05, 3.07, 2.53], [5.19, 0.82, 2.37], [8.17, 0.41, 5.83], [2.71, 0.47, 2.53], [5.63, 1.0, 5.94], [2.05, 6.44, 2.23], [3.93, 2.1, 0.78], [4.86, 5.81, 7.39], [4.6, 6.8, 2.69], [3.15, 4.76, 0.74], [7.63, 2.81, 0.26], [0.75, 8.5, 1.04], [6.27, 8.01, 4.27], [2.15, 8.13, 5.82], [2.19, 0.22, 7.82], [2.46, 3.71, 2.47], [6.56, 7.19, 6.47], [6.87, 1.89, 4.06], [5.6, 4.6, 0.93], [8.49, 2.7, 5.9], [3.93, 7.93, 1.1], [1.78, 2.51, 0.08], [0.64, 7.78, 3.82], [1.73, 3.78, 4.72], [4.41, 6.64, 5.88], [5.97, 1.0, 8.2], [4.2, 4.85, 6.01], [7.58, 3.46, 4.62], [3.65, 8.17, 3.92], [2.17, 6.71, 8.2]], "C": [[0.38, 6.78, 6.56], [7.24, 6.77, 0.16], [6.49, 4.44, 5.22], [2.45, 5.94, 4.6], [4.94, 5.42, 3.49], [6.28, 0.86, 1.21], [3.75, 4.95, 4.34], [6.46, 6.72, 1.34], [5.01, 6.78, 1.19], [5.47, 3.94, 6.13], [1.3, 6.37, 3.61], [0.18, 5.39, 3.35], [7.34, 6.06, 3.56], [5.74, 4.54, 2.48], [0.51, 5.36, 6.32], [4.54, 5.5, 0.37], [0.95, 3.13, 2.68], [1.77, 5.05, 5.63], [7.05, 4.8, 7.51], [8.27, 5.17, 1.83], [0.36, 4.01, 3.82], [6.18, 5.68, 4.46], [7.08, 2.13, 1.67], [0.69, 1.72, 3.01], [1.15, 0.38, 2.47], [7.09, 1.91, 7.56], [6.52, 6.12, 7.52], [6.89, 5.57, 2.2]], "N": [[3.01, 1.08, 3.92], [1.26, 7.01, 0.88], [2.63, 2.97, 7.25], [7.59, 7.5, 3.61], [7.93, 7.59, 6.33], [4.62, 2.0, 5.66], [1.54, 7.36, 6.97], [7.76, 1.45, 2.87], [5.09, 8.16, 3.37], [3.17, 7.22, 5.07], [4.75, 2.08, 8.09], [2.56, 5.1, 2.0], [1.33, 2.49, 5.29], [3.16, 3.61, 3.99], [5.57, 8.47, 7.07], [0.57, 3.43, 0.09], [5.79, 6.89, 5.24], [8.16, 1.61, 6.68], [5.32, 2.08, 3.31], [2.29, 5.2, 8.09], [1.41, 1.03, 0.13], [2.72, 0.82, 6.58], [0.95, 0.15, 4.99], [3.29, 7.77, 8.3], [6.72, 0.74, 5.01], [3.15, 7.44, 2.48], [3.85, 0.88, 1.57], [6.59, 3.99, 0.02], [3.02, 3.15, 1.09]]}}, "density": {"method": "It's an input.", "g_per_cm3": 3.23}, "pressure": {"method": "The static pressure at that density, in r²SCAN+rVV10 by our DFT code.", "known_error": "It was within 1.5 GPa of VASP's in 19 films. It depends on the quench, and isn't a prediction of a deposited film's stress.", "caution": "Some of these results are doubtful; see the notes after them.", "gpa": 19.8, "notes_on_the_results": {"caution": ["At this density the quenched network is strongly compressed, so the values below aren't those of a film that is free of stress."]}}, "thermal_conductivity": {"method": "Calculated by the harmonic theory of Allen and Feldman, in r²SCAN+rVV10 without spin, by our plane-wave PAW DFT code. That relaxed the cell's atoms again at its volume, to 0.003 eV/Å, and found its force constants by perturbation theory, at 500 eV and the k-point (¼, ¼, ¼). They were interpolated to 4×4×4 wavevectors. The long-ranged forces of the Born charges are left out in this cell, where the filled and empty levels at that k-point, which may be a defect's, lie within 0.5 eV, and the levels there are smeared by 0.05 eV. A mode's diffusivity sums its couplings to the others by the heat flux, and we gave that sum's delta function a Gaussian's standard deviation of 2.7 meV, which is four spacings of the lower half of the modes. The modes have Bose–Einstein statistics, and the structure is frozen at every temperature. Anharmonicity, the long free paths of sound waves, any electrons' heat and a film's interfaces are left out.", "known_error": "It failed its check, and can read far too low. For 17 films of silicon nitride, silicon and carbon at room temperature, it gave a median 0.7 of the measured value, and 0.4 to 1.0 for eight in ten. It told them apart no better than one constant does. Hydrogenated silicon came out at a third of the measured value, and a bulk diamond-like carbon at under a tenth. Three carbon films read 0.8 to 1.5 at room temperature, and 0.4 to 0.9 at 100 K.", "cautions": ["Some of these results are doubtful; see the notes after them."], "at_300_k_w_per_m_k": 2.3, "along_x_y_and_z_at_300_k_w_per_m_k": [2.15, 2.52, 2.23], "by_temperature_w_per_m_k": {"100 K": 0.482, "150 K": 0.964, "200 K": 1.46, "250 K": 1.92, "300 K": 2.3, "400 K": 2.87, "500 K": 3.23, "600 K": 3.48}, "notes_on_the_results": {"cautions": ["In this cell, halving or doubling the Gaussian changes the value at 300 K by 14%.", "In this cell, halving or doubling the Gaussian changes the value at 100 K by 43%."]}}, "notes_on_the_results": {"remarks": ["1 of the 6 melts ended with crystallites or stacked layers, and is left out."]}, "run_times": ["r²SCAN+rVV10 relaxation, perturbation theory and Allen–Feldman sums in our DFT code (100 atoms): 272 s on 16 vCPUs (AMD EPYC)."]}